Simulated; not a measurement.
{"formula": "Pd3GaBi2", "space_group": "Cmc2_1", "property": "optical response and colour of a metal", "method": {"name": "r²SCAN", "program": "dft", "known_error": "In our tests on 21 metals, its reflectance near 633 nm missed the measured one by 4 percentage points in the median, but by 19 to 28 in copper, TiN and AuAl₂, and in an earlier test by 38 in VN."}, "notes": ["The spectrum is that of independent particles, without local fields or spin–orbit coupling. The free electrons' damping isn't calculated, but taken as 0.1 eV. The transitions between bands are smeared by 0.1 eV, and their lifetimes, which would smooth peaks and dips, are left out.", "A reflectance is a flat surface's at normal incidence, and the colour is that of its mirror reflection in daylight. They and ε are means over polarisations. The film is free-standing and has that mean ε, and the sunlight is AM1.5G. The sphere is far smaller than the wavelength, and a value for a range is a mean over photon energy.", "The lowest plasmon is taken as the first energy at which ε₁ rises through zero with an ε₂ under 2, or under 5 if that zero is sharp. The strongest peak of energy loss can lie far higher. Over 8 eV ε₁ often grazes zero, so the plasmon can be many eV wide, and another zero could have counted. Its energy hasn't been tested against measurement."], "structure": {"cell": {"a": 11.879, "b": 6.967, "c": 5.851}, "sites": [["Pd", "4a", 0, 0.0535, 0], ["Pd", "8b", 0.1233, 0.4565, 0.0241], ["Ga", "4a", 0, 0.2953, 0.3203], ["Bi", "8b", 0.1704, 0.173, 0.7038]], "relaxed_in": "r²SCAN", "starting_structure": "a calculated one from the Alexandria database"}, "values": {"unscreened_plasma_energy_of_free_electrons_eV": 3.59, "polarisation_of_plasmon_and_onset": "none, as they are those of the mean ε", "lowest_plasmon_eV": 11.11, "interband_onset_eV": null, "reflectance_percent": {"450 nm": 56, "550 nm": 59, "633 nm": 64, "650 nm": 64}, "permittivity_at_633_nm": {"ε1": -9.1, "ε2": 20}, "interband_ε2": {"0.5 eV": 97, "0.75 eV": 82, "1 eV": 68, "1.25 eV": 46, "1.5 eV": 32, "2 eV": 20, "3 eV": 13, "5 eV": 6.2}, "plasmonic_quality_−ε1/ε2_at_633_nm": 0.45, "colour_CIELAB": {"L*": 82, "a*": 1, "b*": 3, "C*": 4}, "sunlight_absorbed_by_an_opaque_piece_percent": 33, "daylight_through_a_10_nm_film_percent": 24, "width_of_hyperbolic_range_eV": 0.0, "absorption_of_a_small_sphere_in_water_um2_per_um3": {"400 to 700 nm": 16, "700 to 1350 nm": 3.4}, "mean_interband_ε2_from_800_to_2500_nm": 63}, "ground_state": {"method": "r²SCAN", "program": "dft", "energy_above_hull_meV_per_atom": 49, "magnetic_order": "none"}, "notes_on_the_results": {"notes": ["The mean ε₁ first rises through zero at 0.61 eV, but with an ε₂ of 91 that is too damped to count as a plasmon. The lowest zero that is sharp, or has little loss, is the plasmon at 11.11 eV.", "The mean ε₂ of the transitions between bands is already over 1 at 0.3 eV, the lowest energy that is looked at, so no onset is given. A clear window, in which it stays under 1 just above the plasmon, is looked for only where the plasmon lies under 5 eV.", "At 633 nm, depending on the polarisation, it reflects 67% along a, 61% along b and 63% along c, a contrast of 7 points by the unrounded values.", "The absorption of a small sphere of it in water has no strong, clear peak between 0.5 and 5 eV, but rises to 86 μm² per μm³ by 5 eV. The sphere's plasmon needs ε₁ near −3.5 and a small ε₂.", "From 0.34 eV to 0.84 eV, ε₁ is negative for one polarisation and positive for another. But to count as hyperbolic it has to be larger in size than ε₂ in both, and no such range is 0.05 eV wide. Within that stretch it comes nearest at 0.45 eV, where ε is 15 + 124i along a, −13 + 111i along b and −12 + 112i along c."]}, "run_times": {"this_property": ["r²SCAN single point with independent-particle optics (12 atoms, 256 k-points, 64-point k-mesh for the optics, 199 bands, k·p interpolation between the k-points): 2.9 min on 4 vCPUs (Intel Xeon)."]}}